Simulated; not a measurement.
{"formula": "CsPb", "space_group": "I4_1/acd", "property": "relaxed structure and formation energy", "method": {"name": "r²SCAN", "program": "our DFT code", "known_error": "On alloys and other crystals with few anions or none in our tests, it missed measured formation enthalpies by 0.05 eV per atom and volumes by 1.5% on average. Its competing phases and elements may have used any of our builds. Put on one zero, their energies agreed within 0.13 meV per atom in nine of ten, but about one magnetic run in fifty ended in another state."}, "notes": ["A learned potential took the relaxation's first steps, and DFT finished it. No distortion of lower symmetry was looked for, except any that an order of spins or orbitals brings, so the crystal may be unstable against one.", "The values with spin–orbit coupling rest on a further run, with no atom moved. All the others leave it out. In our tests on six compounds, our DFT code and VASP differed by 0.01 eV per atom on average in the coupling's effect on the formation energy.", "The hull is built from a list of measured and predicted phases of these elements, in the same method. Most of those were relaxed by a learned potential and then loosely by DFT, which in a few left the potential's cell as it was.", "Without spin–orbit coupling, which lowers free atoms of Tl, Pb, Bi and Po, the cohesive energy is too high.", "A label such as Cs1 counts that element's sites, in the structure's order.", "The formation energy is relative to bcc Cs and fcc Pb.", "Our list of phases has no other structure of this formula, so none was compared."], "caution": "Some of these results are doubtful; see the notes after them.", "structure": {"origin_choice": 2, "cell": {"a": 12.432, "c": 20.295}, "sites": [["Cs", "16e", 0.1412, 0, 0.25], ["Cs", "16f", 0.1194, 0.3694, 0.125], ["Pb", "32g", 0.0616, 0.1417, 0.4293]], "relaxed_in": "r²SCAN", "before_relaxation": {"source": "a calculated one from the Open Quantum Materials Database", "space_group": "I4_1/acd", "origin_choice": 2, "cell": {"a": 12.36, "c": 20.183}, "sites": [["Cs", "16e", 0.1424, 0, 0.25], ["Cs", "16f", 0.1178, 0.3678, 0.125], ["Pb", "32g", 0.0632, 0.1406, 0.4306]]}}, "values": {"formation_energy_eV_per_atom": -0.406, "energy_above_hull_meV_per_atom": 0, "cohesive_energy_eV_per_atom": 2.16, "band_gap_eV": 0.73, "gap_is_direct": true, "least_direct_gap_eV": 0.73, "density_g_per_cm3": 5.76, "volume_Å3_per_atom": 49.01, "magnetic_order": "none", "formation_energy_with_spin_orbit_eV_per_atom": -0.431, "band_gap_with_spin_orbit_eV": 0.65, "least_direct_gap_with_spin_orbit_eV": 0.65, "dimensions_of_bonding": 3, "is_polar": false, "nearest_neighbours_Å": {"Pb–Pb": 3.1, "Cs–Pb": 4.04}, "neighbours": {"Cs1": "8 Pb (2 at 4.14, 4 at 4.15 and 2 at 4.16 Å) and 4 Cs (2 at 4.23 and 2 at 4.42 Å)", "Cs2": "6 Pb (2 at 4.04, 2 at 4.12 and 2 at 4.21 Å) and 5 Cs (1 at 4.20, 2 at 4.23 and 2 at 4.42 Å)", "Pb": "3 Pb (1 at 3.10 and 2 at 3.11 Å) and 7 Cs at 4.04 to 4.21 Å"}, "lowest_mixture_of_other_formulas": [{"formula": "Cs2Pb3", "space_group": "C2/c", "share_of_atoms": 0.833, "formation_energy_eV_per_atom": -0.326, "structure_is_from": "Alexandria"}, {"formula": "Cs", "share_of_atoms": 0.167}], "energy_above_that_mixture_meV_per_atom": -135}, "notes_on_the_results": {"notes": ["The relaxed crystal is itself among the listed phases, one built by analogy with a form of CsSn.", "No moments survive from a start with parallel spins.", "The band gap is direct, at Γ.", "Spin–orbit coupling changes the gap by at most a third, and on average narrows the direct gaps by under a third of the least one, so the bands are taken not to be inverted by it. Its band edges weren't searched for again with spin–orbit coupling, so its gap with that may be too wide.", "Spin–orbit coupling narrows the gap in r²SCAN little, if at all. In our tests on such compounds of Pb, Bi or Po, that gap was typically 20 to 30% narrower than HSE06's, which may itself be too wide."]}, "run_times": {"relaxation_and_ground_state": ["The learned potential PET-MAD, first guess at the structure, which DFT may not use (32 atoms): 15 s on 4 vCPUs (AMD EPYC).", "Our DFT code, r²SCAN single point, 2 runs (32 atoms, 2×2×2 k-mesh): 24 s and 48 s (spin-polarised) on 4 vCPUs (AMD EPYC).", "Our DFT code, r²SCAN relaxation, 2 runs (32 atoms): 15 s (3×3×3 k-mesh, 2 steps) and 18 s (16 k-points, 5 steps) on 16 vCPUs (AMD EPYC).", "Our DFT code, r²SCAN single point with band energies, 2 runs (32 atoms, 16 k-points): 12 s (bands at 6 k-points) and 33 s (bands at 32 k-points) on 16 vCPUs (AMD EPYC).", "Our DFT code, r²SCAN+SOC single point with band energies (32 atoms, 2×2×2 k-mesh, bands at 9 k-points): 54 s on 16 vCPUs (AMD EPYC).", "Together these used 41 vCPU-minutes."]}}